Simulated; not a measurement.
{"formula": "CaLaFeVO6", "space_group": "Pc", "property": "vacancy", "of": {"defect": "O vacancy", "site": ["O", "2a", 0.0558, 0.033, 0.2877], "charge": 0}, "method": {"name": "r²SCAN+U (U = 2.5 eV on Fe and 1 eV on V) supercell, relaxed in a fixed cell", "program": "dft", "known_error": ""}, "notes": ["It is in an antiferromagnetic supercell of 80 atoms that repeats every 10.9 Å.", "With a U, the energy of elemental O has a shift that is fitted to measured formation enthalpies.", "In the compound the chemical potential of O is at most its element's, and wherever it is lower, the vacancy costs less by as much.", "Only the neutral defect was calculated, though in a crystal with a gap a charged one may cost less.", "An element's sites are numbered in the order in which the structure lists them.", "The remaining notes are on the crystal's structure and ground state.", "In our tests on oxides, the gap in r²SCAN with a U missed measured ones by 0.5 eV on average, and was about as often too wide as too narrow.", "r²SCAN+U can choose the wrong magnetic order, or give one to a crystal that really has none."], "caution": "Some of these results are doubtful; see the notes after them.", "structure": {"cell": {"a": 5.472, "b": 5.54, "c": 9.368, "beta": 125.65}, "sites": [["Ca", "2a", 0, 0.2072, 0], ["La", "2a", 0.4787, 0.2789, 0.4996], ["Fe", "2a", 0.2374, 0.251, 0.7507], ["V", "2a", 0.7361, 0.2498, 0.2486], ["O", "2a", 0.0558, 0.033, 0.2877], ["O", "2a", 0.4122, 0.4581, 0.2092], ["O", "2a", 0.486, 0.0302, 0.7132], ["O", "2a", 0.5791, 0.2627, 0.0114], ["O", "2a", 0.9118, 0.2327, 0.4902], ["O", "2a", 0.9905, 0.4652, 0.793]], "relaxed_in": "r²SCAN+U (U = 2.5 eV on Fe and 1 eV on V)", "starting_structure": "a calculated one from the Materials Project"}, "values": {"formation_energy_with_its_atom_put_in_its_element_eV": 4.18, "element_as": "O₂'s fitted energy", "change_of_net_moment_muB": 0.0}, "ground_state": {"method": "r²SCAN+U", "program": "dft", "energy_above_hull_meV_per_atom": 21, "magnetic_order": "antiferromagnetic"}, "notes_on_the_results": {"notes": ["Those differ slightly, which adds to the error of any difference between the runs, and can by itself fail a check.", "Of the sites that DFT relaxed, the cheapest is O1.", "Relaxing moves the nearest atoms: 1 V by 0.12 Å outwards; 1 Fe by 0.07 Å outwards.", "The crystal's gap in r²SCAN+U is 0.97 eV, and the vacancy leaves no level deep in it, and no free electrons or holes. Its filled levels lie in the valence band or near it, so any electrons that it frees lie that low, which doesn't rule out a deep donor.", "Taken as a simple anion's, the vacancy frees two electrons. A U can hold them on single atoms, so relaxations were started with them on chosen atoms, and with none chosen. In the lowest, they go mainly to 1 Fe at 2.0 Å and 1 Fe at 4.5 Å from the empty site. The moment within those atoms' spheres is 3.2 to 3.4 μB, against 4.0 in the crystal. Of the three starts, one ended in that state. The start on 1 Fe at 2.0 Å and 1 Fe at 4.2 Å ended with them on 1 Fe at 2.0 Å and 1 Fe at 4.2 Å, 0.14 eV higher, and with a net moment of 2.0 μB in the cell against the lowest's 0.0. The start on 1 Fe at 4.0 Å and 1 Fe at 4.2 Å ended with them on 1 Fe at 4.0 Å and 1 Fe at 4.2 Å, 0.18 eV higher. Other placements may be lower.", "Relaxed again without the vacancy, the supercell stays 0.18 eV above the undistorted crystal, so the vacancy is set against the undistorted one, with only 0.05 eV taken off for that. A learned potential (PET-OMat) gave DFT its first guesses, and found no other low minimum by pushing the atoms around this vacancy. Also relaxed: O5, 0.07 eV higher (its largest move is O's 0.44 Å); O6, 0.10 eV higher (its largest move is O's 0.58 Å, its shortest new contact is Ca–O at 2.64 Å and its highest filled level lies about 0.4 eV above the valence band); O3, 0.19 eV higher (its largest move is O's 0.40 Å and its highest filled level lies about 0.4 eV above the valence band); O4, 0.26 eV higher; O2, 0.48 eV higher.", "The remaining notes are on the crystal's structure and ground state.", "The lowest calculated mixture of competing phases rests on the fitted energy of Fe, with which that metal's compounds are usually off by 0.1 eV for each of its atoms, and seldom by over 0.3. Alloys and other metal-rich compounds of Fe are left out in r²SCAN+U, and one of them might lower the mixture."]}, "run_times": {"this_property": ["The learned potential PET-OMat, relaxations of a supercell with a vacancy (79 atoms, 6 defect positions): 1.9 min on 16 vCPUs (AMD EPYC).", "r²SCAN+U single point, with its SCF unconverged, 3 runs (79 atoms, 16 k-points, spin-polarised): 14 to 18 min each on 16 vCPUs (AMD EPYC), summing to 49 min.", "r²SCAN+U single point, 3 runs (79 atoms, 16 k-points, spin-polarised): 19 to 64 min each on 32 vCPUs, summing to 1.8 h.", "r²SCAN+U single point (79 atoms, 16 k-points, spin-polarised): 14 min on 16 vCPUs (AMD EPYC).", "r²SCAN+U relaxation in a fixed cell, 19 runs (16 k-points, spin-polarised): from 5.2 min (80 atoms, 6 steps) to 37 min (79 atoms, 19 steps) on 16 vCPUs, summing to 5.0 h.", "r²SCAN+U single point, 8 runs (spin-polarised): from 19 s (20 atoms, 64 k-points) to 20 min (79 atoms, 16 k-points) on 16 vCPUs, summing to 46 min.", "Together these used 167 vCPU-hours.", "Its runs, timed or not, include those on the perfect crystal, but not any shared ones behind its element's energy."]}}